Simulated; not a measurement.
{"series": "Core levels after adsorption of CCTBA on bare silicides and aluminides", "what_changes": "the compound", "about": "These values are gathered from the members' own records, and the series may have further members that aren't given here. A pair of members is compared in the methods that have both. The methods disagree on it if two put it in opposite orders, each by more than any stated margin, and it's otherwise too close to tell if one is within that margin. Signs are counted likewise. A percentage is null where the mean size is within the margin. Agreement between methods doesn't show that they're right.", "quantities": [{"quantity": "Co 2p3/2 binding energy from the Fermi level, in eV", "methods_and_checks": ["Plane-wave PAW DFT in VASP 6.6.1, as the difference of total energies with and without a core hole, corrected on a surface for the hole's periodic images. Each functional takes the same structure, which r²SCAN+rVV10 in our DFT code relaxed, mostly from a learned potential's proposal. Each element's binding energies are tied to one measured line, so the functionals' agreement on their size shows little, and it's their changes between members that test them. The runs have a frozen core, and on our test molecules r²SCAN's 2p shifts of Al, Si, P and S were on average 6 to 7% larger than all-electron PySCF's, by up to 0.6 eV, and some metals' were off by as large a share or more. A small shift whose initial- and final-state parts nearly cancel can be off by a larger one. A member with unlike atoms of an element gives the sort that its note names. Unless the quantity names an element, that atom can be of another element from one member to the next, as the one that binds comes first. Outside metals each face has its own zero, its vacuum level, so a change of binding energy between faces includes that of their potentials, and spectra wouldn't show it as it stands. Members can differ in their site and coverage, and their own records have the known errors."], "members": [{"member": "bare C54-TiSi₂(001)", "note": "2p3/2 of Co in CCTBA, bonded to 5 C, and to Si of the surface; its own record has a doubt; its sort is unchecked against measurements", "r²SCAN": 779.25, "RPBE": 779.27, "PBEsol": 779.27}, {"member": "bare NiSi(010), in the setting Pnma, whose b is the shortest axis", "note": "2p3/2 of Co in CCTBA, bonded to 5 C and Co; its own record has a doubt; its sort is unchecked against measurements", "r²SCAN": 779.34, "RPBE": 779.37, "PBEsol": 779.38}, {"member": "bare RuAl(110)", "note": "2p3/2 of Co in CCTBA, bonded to 4 C and Co, and to 2 Al of the surface; its own record has a doubt; its sort is unchecked against measurements", "r²SCAN": 778.84, "RPBE": 778.9, "PBEsol": 778.94}], "agreement": {"margin": 0.1, "all methods": {"on_each_member's_sign": {"agree": 3, "disagree": 0}, "on_each_pair's_order": {"agree": 2, "disagree": 0, "too_close_to_tell": 1}}, "RPBE against r²SCAN": {"on_each_member's_sign": {"agree": 3, "disagree": 0}, "on_each_pair's_order": {"agree": 2, "disagree": 0, "too_close_to_tell": 1}, "mean_difference": 0.0367, "mean_absolute_difference_as_percent_of_the_mean_size": 0.0, "mean_absolute_difference_in_changes_between_members_as_percent_of_their_mean_size": 8.0}, "PBEsol against r²SCAN": {"on_each_member's_sign": {"agree": 3, "disagree": 0}, "on_each_pair's_order": {"agree": 2, "disagree": 0, "too_close_to_tell": 1}, "mean_difference": 0.0533, "mean_absolute_difference_as_percent_of_the_mean_size": 0.0, "mean_absolute_difference_in_changes_between_members_as_percent_of_their_mean_size": 16.0}}}, {"quantity": "shift from free CCTBA's Co bonded to 5 C and Co, in eV", "methods_and_checks": ["Plane-wave PAW DFT in VASP 6.6.1, as the difference of total energies with and without a core hole, corrected on a surface for the hole's periodic images. Each functional takes the same structure, which r²SCAN+rVV10 in our DFT code relaxed, mostly from a learned potential's proposal. Each element's binding energies are tied to one measured line, so the functionals' agreement on their size shows little, and it's their changes between members that test them. The runs have a frozen core, and on our test molecules r²SCAN's 2p shifts of Al, Si, P and S were on average 6 to 7% larger than all-electron PySCF's, by up to 0.6 eV, and some metals' were off by as large a share or more. A small shift whose initial- and final-state parts nearly cancel can be off by a larger one. A member with unlike atoms of an element gives the sort that its note names. Unless the quantity names an element, that atom can be of another element from one member to the next, as the one that binds comes first. Outside metals each face has its own zero, its vacuum level, so a change of binding energy between faces includes that of their potentials, and spectra wouldn't show it as it stands. Members can differ in their site and coverage, and their own records have the known errors."], "members": [{"member": "bare C54-TiSi₂(001)", "note": "2p3/2 of Co in CCTBA, bonded to 5 C, and to Si of the surface; counted from free CCTBA's Co bonded to 5 C and Co; its own record has a doubt; its sort is unchecked against measurements", "r²SCAN": -3.86, "RPBE": -3.8, "PBEsol": -3.74}, {"member": "bare NiSi(010), in the setting Pnma, whose b is the shortest axis", "note": "2p3/2 of Co in CCTBA, bonded to 5 C and Co; counted from free CCTBA's Co bonded to 5 C and Co; its own record has a doubt; its sort is unchecked against measurements", "r²SCAN": -2.78, "RPBE": -2.8, "PBEsol": -2.73}, {"member": "bare RuAl(110)", "note": "2p3/2 of Co in CCTBA, bonded to 4 C and Co, and to 2 Al of the surface; counted from free CCTBA's Co bonded to 5 C and Co; its own record has a doubt; its sort is unchecked against measurements", "r²SCAN": -3.3, "RPBE": -3.28, "PBEsol": -3.15}], "agreement": {"margin": 0.1, "all methods": {"on_each_member's_sign": {"agree": 3, "disagree": 0}, "on_each_pair's_order": {"agree": 3, "disagree": 0}}, "RPBE against r²SCAN": {"on_each_member's_sign": {"agree": 3, "disagree": 0}, "on_each_pair's_order": {"agree": 3, "disagree": 0}, "mean_difference": 0.02, "mean_absolute_difference_as_percent_of_the_mean_size": 1.0, "mean_absolute_difference_in_changes_between_members_as_percent_of_their_mean_size": 7.4}, "PBEsol against r²SCAN": {"on_each_member's_sign": {"agree": 3, "disagree": 0}, "on_each_pair's_order": {"agree": 3, "disagree": 0}, "mean_difference": 0.107, "mean_absolute_difference_as_percent_of_the_mean_size": 3.2, "mean_absolute_difference_in_changes_between_members_as_percent_of_their_mean_size": 9.3}}}, {"quantity": "O 1s binding energy from the Fermi level, in eV", "methods_and_checks": ["Plane-wave PAW DFT in VASP 6.6.1, as the difference of total energies with and without a core hole, corrected on a surface for the hole's periodic images. Each functional takes the same structure, which r²SCAN+rVV10 in our DFT code relaxed, mostly from a learned potential's proposal. Each element's binding energies are tied to one measured line, so the functionals' agreement on their size shows little, and it's their changes between members that test them. The runs have a frozen core, and on our test molecules r²SCAN's 2p shifts of Al, Si, P and S were on average 6 to 7% larger than all-electron PySCF's, by up to 0.6 eV, and some metals' were off by as large a share or more. A small shift whose initial- and final-state parts nearly cancel can be off by a larger one. A member with unlike atoms of an element gives the sort that its note names. Unless the quantity names an element, that atom can be of another element from one member to the next, as the one that binds comes first. Outside metals each face has its own zero, its vacuum level, so a change of binding energy between faces includes that of their potentials, and spectra wouldn't show it as it stands. Members can differ in their site and coverage, and their own records have the known errors."], "members": [{"member": "bare C54-TiSi₂(001)", "note": "1s of O in CCTBA, bonded to C, and to Ti of the surface; its own record has a doubt; its sort is unchecked against measurements", "r²SCAN": 530.69, "RPBE": 530.7, "PBEsol": 530.86}, {"member": "bare NiSi(010), in the setting Pnma, whose b is the shortest axis", "note": "1s of O in CCTBA, bonded to C, and to Si of the surface; its own record has a doubt; its sort is unchecked against measurements", "r²SCAN": 532.37, "RPBE": 532.31, "PBEsol": 532.47}, {"member": "bare RuAl(110)", "note": "1s of O in CCTBA, bonded to C, and to Ru of the surface; its own record has a doubt; its sort is unchecked against measurements", "r²SCAN": 530.78, "RPBE": 530.81, "PBEsol": 530.97}], "agreement": {"margin": 0.1, "all methods": {"on_each_member's_sign": {"agree": 3, "disagree": 0}, "on_each_pair's_order": {"agree": 2, "disagree": 0, "too_close_to_tell": 1}}, "RPBE against r²SCAN": {"on_each_member's_sign": {"agree": 3, "disagree": 0}, "on_each_pair's_order": {"agree": 2, "disagree": 0, "too_close_to_tell": 1}, "mean_difference": -0.00667, "mean_absolute_difference_as_percent_of_the_mean_size": 0.0, "mean_absolute_difference_in_changes_between_members_as_percent_of_their_mean_size": 5.4}, "PBEsol against r²SCAN": {"on_each_member's_sign": {"agree": 3, "disagree": 0}, "on_each_pair's_order": {"agree": 2, "disagree": 0, "too_close_to_tell": 1}, "mean_difference": 0.153, "mean_absolute_difference_as_percent_of_the_mean_size": 0.0, "mean_absolute_difference_in_changes_between_members_as_percent_of_their_mean_size": 5.4}}}, {"quantity": "shift from free CCTBA's O bonded to C, in eV", "methods_and_checks": ["Plane-wave PAW DFT in VASP 6.6.1, as the difference of total energies with and without a core hole, corrected on a surface for the hole's periodic images. Each functional takes the same structure, which r²SCAN+rVV10 in our DFT code relaxed, mostly from a learned potential's proposal. Each element's binding energies are tied to one measured line, so the functionals' agreement on their size shows little, and it's their changes between members that test them. The runs have a frozen core, and on our test molecules r²SCAN's 2p shifts of Al, Si, P and S were on average 6 to 7% larger than all-electron PySCF's, by up to 0.6 eV, and some metals' were off by as large a share or more. A small shift whose initial- and final-state parts nearly cancel can be off by a larger one. A member with unlike atoms of an element gives the sort that its note names. Unless the quantity names an element, that atom can be of another element from one member to the next, as the one that binds comes first. Outside metals each face has its own zero, its vacuum level, so a change of binding energy between faces includes that of their potentials, and spectra wouldn't show it as it stands. Members can differ in their site and coverage, and their own records have the known errors."], "members": [{"member": "bare C54-TiSi₂(001)", "note": "1s of O in CCTBA, bonded to C, and to Ti of the surface; counted from free CCTBA's O bonded to C; its own record has a doubt; its sort is unchecked against measurements", "r²SCAN": -5.06, "RPBE": -4.95, "PBEsol": -4.84}, {"member": "bare NiSi(010), in the setting Pnma, whose b is the shortest axis", "note": "1s of O in CCTBA, bonded to C, and to Si of the surface; counted from free CCTBA's O bonded to C; its own record has a doubt; its sort is unchecked against measurements", "r²SCAN": -2.43, "RPBE": -2.46, "PBEsol": -2.35}, {"member": "bare RuAl(110)", "note": "1s of O in CCTBA, bonded to C, and to Ru of the surface; counted from free CCTBA's O bonded to C; its own record has a doubt; its sort is unchecked against measurements", "r²SCAN": -3.99, "RPBE": -3.92, "PBEsol": -3.78}], "agreement": {"margin": 0.1, "all methods": {"on_each_member's_sign": {"agree": 3, "disagree": 0}, "on_each_pair's_order": {"agree": 3, "disagree": 0}}, "RPBE against r²SCAN": {"on_each_member's_sign": {"agree": 3, "disagree": 0}, "on_each_pair's_order": {"agree": 3, "disagree": 0}, "mean_difference": 0.05, "mean_absolute_difference_as_percent_of_the_mean_size": 1.8, "mean_absolute_difference_in_changes_between_members_as_percent_of_their_mean_size": 5.3}, "PBEsol against r²SCAN": {"on_each_member's_sign": {"agree": 3, "disagree": 0}, "on_each_pair's_order": {"agree": 3, "disagree": 0}, "mean_difference": 0.17, "mean_absolute_difference_as_percent_of_the_mean_size": 4.4, "mean_absolute_difference_in_changes_between_members_as_percent_of_their_mean_size": 5.3}}}, {"quantity": "C 1s binding energy from the Fermi level, in eV", "methods_and_checks": ["Plane-wave PAW DFT in VASP 6.6.1, as the difference of total energies with and without a core hole, corrected on a surface for the hole's periodic images. Each functional takes the same structure, which r²SCAN+rVV10 in our DFT code relaxed, mostly from a learned potential's proposal. Each element's binding energies are tied to one measured line, so the functionals' agreement on their size shows little, and it's their changes between members that test them. The runs have a frozen core, and on our test molecules r²SCAN's 2p shifts of Al, Si, P and S were on average 6 to 7% larger than all-electron PySCF's, by up to 0.6 eV, and some metals' were off by as large a share or more. A small shift whose initial- and final-state parts nearly cancel can be off by a larger one. A member with unlike atoms of an element gives the sort that its note names. Unless the quantity names an element, that atom can be of another element from one member to the next, as the one that binds comes first. Outside metals each face has its own zero, its vacuum level, so a change of binding energy between faces includes that of their potentials, and spectra wouldn't show it as it stands. Members can differ in their site and coverage, and their own records have the known errors."], "members": [{"member": "bare C54-TiSi₂(001)", "note": "1s of C in CCTBA, bonded to O and Co, and to 2 Si and Ti of the surface; its own record has a doubt; its sort is unchecked against measurements", "r²SCAN": 284.52, "RPBE": 284.55, "PBEsol": 284.76}, {"member": "bare NiSi(010), in the setting Pnma, whose b is the shortest axis", "note": "1s of C in CCTBA, bonded to O and Co, and to Ni of the surface; its own record has a doubt; its sort is unchecked against measurements", "r²SCAN": 285.65, "RPBE": 285.58, "PBEsol": 285.8}, {"member": "bare RuAl(110)", "note": "1s of C in CCTBA, bonded to O and Co, and to 2 Ru and Al of the surface; its own record has a doubt; its sort is unchecked against measurements", "r²SCAN": 285.35, "RPBE": 285.34, "PBEsol": 285.55}], "agreement": {"margin": 0.1, "all methods": {"on_each_member's_sign": {"agree": 3, "disagree": 0}, "on_each_pair's_order": {"agree": 3, "disagree": 0}}, "RPBE against r²SCAN": {"on_each_member's_sign": {"agree": 3, "disagree": 0}, "on_each_pair's_order": {"agree": 3, "disagree": 0}, "mean_difference": -0.0167, "mean_absolute_difference_as_percent_of_the_mean_size": 0.0, "mean_absolute_difference_in_changes_between_members_as_percent_of_their_mean_size": 8.8}, "PBEsol against r²SCAN": {"on_each_member's_sign": {"agree": 3, "disagree": 0}, "on_each_pair's_order": {"agree": 3, "disagree": 0}, "mean_difference": 0.197, "mean_absolute_difference_as_percent_of_the_mean_size": 0.1, "mean_absolute_difference_in_changes_between_members_as_percent_of_their_mean_size": 8.0}}}, {"quantity": "shift from free CCTBA's C bonded to O and Co, in eV", "methods_and_checks": ["Plane-wave PAW DFT in VASP 6.6.1, as the difference of total energies with and without a core hole, corrected on a surface for the hole's periodic images. Each functional takes the same structure, which r²SCAN+rVV10 in our DFT code relaxed, mostly from a learned potential's proposal. Each element's binding energies are tied to one measured line, so the functionals' agreement on their size shows little, and it's their changes between members that test them. The runs have a frozen core, and on our test molecules r²SCAN's 2p shifts of Al, Si, P and S were on average 6 to 7% larger than all-electron PySCF's, by up to 0.6 eV, and some metals' were off by as large a share or more. A small shift whose initial- and final-state parts nearly cancel can be off by a larger one. A member with unlike atoms of an element gives the sort that its note names. Unless the quantity names an element, that atom can be of another element from one member to the next, as the one that binds comes first. Outside metals each face has its own zero, its vacuum level, so a change of binding energy between faces includes that of their potentials, and spectra wouldn't show it as it stands. Members can differ in their site and coverage, and their own records have the known errors."], "members": [{"member": "bare C54-TiSi₂(001)", "note": "1s of C in CCTBA, bonded to O and Co, and to 2 Si and Ti of the surface; counted from free CCTBA's C bonded to O and Co (the mean of 6 such atoms, at 293.23 eV in r²SCAN, which lie from 293.15 to 293.38); its own record has a doubt; its sort is unchecked against measurements", "r²SCAN": -4.95, "RPBE": -4.68, "PBEsol": -4.64}, {"member": "bare NiSi(010), in the setting Pnma, whose b is the shortest axis", "note": "1s of C in CCTBA, bonded to O and Co, and to Ni of the surface; counted from free CCTBA's C bonded to O and Co (the mean of 6 such atoms, at 293.23 eV in r²SCAN, which lie from 293.15 to 293.38); its own record has a doubt; its sort is unchecked against measurements", "r²SCAN": -2.86, "RPBE": -2.78, "PBEsol": -2.71}, {"member": "bare RuAl(110)", "note": "1s of C in CCTBA, bonded to O and Co, and to 2 Ru and Al of the surface; counted from free CCTBA's C bonded to O and Co (the mean of 6 such atoms, at 293.23 eV in r²SCAN, which lie from 293.15 to 293.38); its own record has a doubt; its sort is unchecked against measurements", "r²SCAN": -3.14, "RPBE": -2.97, "PBEsol": -2.89}], "agreement": {"margin": 0.1, "all methods": {"on_each_member's_sign": {"agree": 3, "disagree": 0}, "on_each_pair's_order": {"agree": 3, "disagree": 0}}, "RPBE against r²SCAN": {"on_each_member's_sign": {"agree": 3, "disagree": 0}, "on_each_pair's_order": {"agree": 3, "disagree": 0}, "mean_difference": 0.173, "mean_absolute_difference_as_percent_of_the_mean_size": 4.7, "mean_absolute_difference_in_changes_between_members_as_percent_of_their_mean_size": 9.1}, "PBEsol against r²SCAN": {"on_each_member's_sign": {"agree": 3, "disagree": 0}, "on_each_pair's_order": {"agree": 3, "disagree": 0}, "mean_difference": 0.237, "mean_absolute_difference_as_percent_of_the_mean_size": 6.5, "mean_absolute_difference_in_changes_between_members_as_percent_of_their_mean_size": 7.7}}}, {"quantity": "shift from free CCTBA's C bonded to H, C and 2 Co, in eV", "methods_and_checks": ["Plane-wave PAW DFT in VASP 6.6.1, as the difference of total energies with and without a core hole, corrected on a surface for the hole's periodic images. Each functional takes the same structure, which r²SCAN+rVV10 in our DFT code relaxed, mostly from a learned potential's proposal. Each element's binding energies are tied to one measured line, so the functionals' agreement on their size shows little, and it's their changes between members that test them. The runs have a frozen core, and on our test molecules r²SCAN's 2p shifts of Al, Si, P and S were on average 6 to 7% larger than all-electron PySCF's, by up to 0.6 eV, and some metals' were off by as large a share or more. A small shift whose initial- and final-state parts nearly cancel can be off by a larger one. A member with unlike atoms of an element gives the sort that its note names. Unless the quantity names an element, that atom can be of another element from one member to the next, as the one that binds comes first. Outside metals each face has its own zero, its vacuum level, so a change of binding energy between faces includes that of their potentials, and spectra wouldn't show it as it stands. Members can differ in their site and coverage, and their own records have the known errors."], "members": [{"member": "bare C54-TiSi₂(001)", "note": "1s of C in CCTBA, bonded to H, C and 2 Co, and to Ti of the surface; counted from free CCTBA's C bonded to H, C and 2 Co; its own record has a doubt; its sort is unchecked against measurements", "r²SCAN": -2.92, "RPBE": -2.86, "PBEsol": -2.79}, {"member": "bare NiSi(010), in the setting Pnma, whose b is the shortest axis", "note": "1s of C in CCTBA, bonded to H, C and Co, and to Si of the surface; counted from free CCTBA's C bonded to H, C and 2 Co; its own record has a doubt; its sort is unchecked against measurements", "r²SCAN": -2.56, "RPBE": -2.58, "PBEsol": -2.52}, {"member": "bare RuAl(110)", "note": "1s of C in CCTBA, bonded to H, C and 2 Co, and to Al of the surface; counted from free CCTBA's C bonded to H, C and 2 Co; its own record has a doubt; its sort is unchecked against measurements", "r²SCAN": -1.54, "RPBE": -1.54, "PBEsol": -1.42}], "agreement": {"margin": 0.1, "all methods": {"on_each_member's_sign": {"agree": 3, "disagree": 0}, "on_each_pair's_order": {"agree": 3, "disagree": 0}}, "RPBE against r²SCAN": {"on_each_member's_sign": {"agree": 3, "disagree": 0}, "on_each_pair's_order": {"agree": 3, "disagree": 0}, "mean_difference": 0.0133, "mean_absolute_difference_as_percent_of_the_mean_size": 1.1, "mean_absolute_difference_in_changes_between_members_as_percent_of_their_mean_size": 5.8}, "PBEsol against r²SCAN": {"on_each_member's_sign": {"agree": 3, "disagree": 0}, "on_each_pair's_order": {"agree": 3, "disagree": 0}, "mean_difference": 0.0967, "mean_absolute_difference_as_percent_of_the_mean_size": 4.1, "mean_absolute_difference_in_changes_between_members_as_percent_of_their_mean_size": 6.5}}}, {"quantity": "shift from free CCTBA's C bonded to 2 C and 2 Co, in eV", "methods_and_checks": ["Plane-wave PAW DFT in VASP 6.6.1, as the difference of total energies with and without a core hole, corrected on a surface for the hole's periodic images. Each functional takes the same structure, which r²SCAN+rVV10 in our DFT code relaxed, mostly from a learned potential's proposal. Each element's binding energies are tied to one measured line, so the functionals' agreement on their size shows little, and it's their changes between members that test them. The runs have a frozen core, and on our test molecules r²SCAN's 2p shifts of Al, Si, P and S were on average 6 to 7% larger than all-electron PySCF's, by up to 0.6 eV, and some metals' were off by as large a share or more. A small shift whose initial- and final-state parts nearly cancel can be off by a larger one. A member with unlike atoms of an element gives the sort that its note names. Unless the quantity names an element, that atom can be of another element from one member to the next, as the one that binds comes first. Outside metals each face has its own zero, its vacuum level, so a change of binding energy between faces includes that of their potentials, and spectra wouldn't show it as it stands. Members can differ in their site and coverage, and their own records have the known errors."], "members": [{"member": "bare C54-TiSi₂(001)", "note": "1s of C in CCTBA, bonded to 2 C and 2 Co; counted from free CCTBA's C bonded to 2 C and 2 Co; its own record has a doubt; its sort is unchecked against measurements", "r²SCAN": -2.97, "RPBE": -2.92, "PBEsol": -2.84}, {"member": "bare NiSi(010), in the setting Pnma, whose b is the shortest axis", "note": "1s of C in CCTBA, bonded to 2 C and 2 Co; counted from free CCTBA's C bonded to 2 C and 2 Co; its own record has a doubt; its sort is unchecked against measurements", "r²SCAN": -2.15, "RPBE": -2.18, "PBEsol": -2.11}, {"member": "bare RuAl(110)", "note": "1s of C in CCTBA, bonded to 2 C, and to Ru of the surface; counted from free CCTBA's C bonded to 2 C and 2 Co; its own record has a doubt; its sort is unchecked against measurements", "r²SCAN": -1.84, "RPBE": -1.91, "PBEsol": -1.81}], "agreement": {"margin": 0.1, "all methods": {"on_each_member's_sign": {"agree": 3, "disagree": 0}, "on_each_pair's_order": {"agree": 3, "disagree": 0}}, "RPBE against r²SCAN": {"on_each_member's_sign": {"agree": 3, "disagree": 0}, "on_each_pair's_order": {"agree": 3, "disagree": 0}, "mean_difference": -0.0167, "mean_absolute_difference_as_percent_of_the_mean_size": 2.2, "mean_absolute_difference_in_changes_between_members_as_percent_of_their_mean_size": 10.6}, "PBEsol against r²SCAN": {"on_each_member's_sign": {"agree": 3, "disagree": 0}, "on_each_pair's_order": {"agree": 3, "disagree": 0}, "mean_difference": 0.0667, "mean_absolute_difference_as_percent_of_the_mean_size": 2.9, "mean_absolute_difference_in_changes_between_members_as_percent_of_their_mean_size": 8.8}}}, {"quantity": "shift from the substrate's own line, of a surface atom that the species has changed, in eV", "methods_and_checks": ["Plane-wave PAW DFT in VASP 6.6.1, as the difference of total energies with and without a core hole, corrected on a surface for the hole's periodic images. Each functional takes the same structure, which r²SCAN+rVV10 in our DFT code relaxed, mostly from a learned potential's proposal. Each element's binding energies are tied to one measured line, so the functionals' agreement on their size shows little, and it's their changes between members that test them. The runs have a frozen core, and on our test molecules r²SCAN's 2p shifts of Al, Si, P and S were on average 6 to 7% larger than all-electron PySCF's, by up to 0.6 eV, and some metals' were off by as large a share or more. A small shift whose initial- and final-state parts nearly cancel can be off by a larger one. A member with unlike atoms of an element gives the sort that its note names. Unless the quantity names an element, that atom can be of another element from one member to the next, as the one that binds comes first. Outside metals each face has its own zero, its vacuum level, so a change of binding energy between faces includes that of their potentials, and spectra wouldn't show it as it stands. Members can differ in their site and coverage, and their own records have the known errors."], "members": [{"member": "bare C54-TiSi₂(001)", "note": "2p3/2 of surface Si bonded to Si and 4 Ti, and to 2 C and Co of the species; its own record has a doubt; its sort is unchecked against measurements", "r²SCAN": 0.7, "RPBE": 0.66, "PBEsol": 0.65}, {"member": "bare NiSi(010), in the setting Pnma, whose b is the shortest axis", "note": "2p3/2 of surface Ni bonded to 4 Si, and to C of the species; its own record has a doubt; its sort is unchecked against measurements", "r²SCAN": -0.47, "RPBE": -0.45, "PBEsol": -0.44}, {"member": "bare RuAl(110)", "note": "2p3/2 of surface Al bonded to 6 Ru and 3 Al, and to C and 2 Co of the species; its own record has a doubt; its sort is unchecked against measurements", "r²SCAN": 0.49, "RPBE": 0.48, "PBEsol": 0.48}], "agreement": {"margin": 0.1, "all methods": {"on_each_member's_sign": {"agree": 3, "disagree": 0}, "on_each_pair's_order": {"agree": 3, "disagree": 0}}, "RPBE against r²SCAN": {"on_each_member's_sign": {"agree": 3, "disagree": 0}, "on_each_pair's_order": {"agree": 3, "disagree": 0}, "mean_difference": -0.01, "mean_absolute_difference_as_percent_of_the_mean_size": 4.2, "mean_absolute_difference_in_changes_between_members_as_percent_of_their_mean_size": 5.1}, "PBEsol against r²SCAN": {"on_each_member's_sign": {"agree": 3, "disagree": 0}, "on_each_pair's_order": {"agree": 3, "disagree": 0}, "mean_difference": -0.01, "mean_absolute_difference_as_percent_of_the_mean_size": 5.4, "mean_absolute_difference_in_changes_between_members_as_percent_of_their_mean_size": 6.8}}}]}